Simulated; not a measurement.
{"formula": "La12Co6Ga", "space_group": "Im-3", "property": "electric field gradients and quadrupole couplings", "method": {"name": "r²SCAN", "program": "dft", "known_error": "In our tests on 74 crystals, none a known magnet or with a U, 83 quadrupole couplings lay typically 10% from the measured ones, but small ones can be far off, and in four salts with nearly degenerate d orbitals Fe's Mössbauer splittings were mostly 1.6 to 3 times too large."}, "notes": ["The gradients are for atoms at rest. Vzz is the tensor's principal value of largest size. A coupling is the size of eQVzz/h, for the isotope's tabulated quadrupole moment Q (Stone, IAEA, INDC(NDS)-0833, 2021).", "The remaining notes are on the crystal's structure and ground state.", "r²SCAN puts the magnetic metals Cr, Fe and Co too low in energy beside many of their compounds, so one that has been made can seem unstable, most of all where that element is among its competing phases.", "r²SCAN can give a metal moments that are too large, or that the real one lacks, and can choose the wrong order."], "caution": "Some of these results are doubtful; see the notes after them.", "structure": {"cell": {"a": 10.136}, "sites": [["La", "24g", 0, 0.19, 0.3077], ["Co", "12e", 0.1118, 0, 0.5], ["Ga", "2a", 0, 0, 0]], "relaxed_in": "r²SCAN", "starting_structure": "a calculated one from the Alexandria database"}, "values": {"sites": {"La": {"Vzz_1e21_V_per_m2": -7.11, "asymmetry": 0.99, "isotope": "139La", "quadrupole_coupling_size_MHz": 35.4, "highest_NQR_line_MHz": 6.79}, "Co": {"Vzz_1e21_V_per_m2": -3.17, "asymmetry": 0.08, "Vzz_axis": "along ⟨100⟩", "isotope": "59Co", "quadrupole_coupling_size_MHz": 32.1, "highest_NQR_line_MHz": 6.88}, "Ga": {"Vzz_1e21_V_per_m2": -0.06, "asymmetry": 0.02, "isotope": "69Ga", "quadrupole_coupling_size_MHz": 0.262, "highest_NQR_line_MHz": 0.131}}}, "ground_state": {"method": "r²SCAN", "program": "dft", "energy_above_hull_meV_per_atom": 75, "magnetic_order": "ferrimagnetic", "kind_of_order_is_decided_in_this_method": false}, "notes_on_the_results": {"notes": ["Among the atoms of Co, Vzz lies along 3 different directions.", "By Löwdin's projections, Co's d orbitals hold 7.92 electrons, and dxy + dx²−y² − (dxz + dyz)/2 − dz² is 0.00, with z along the axis of Vzz. These counts move charge from anions to cations, so they compare only between sites with like neighbours, and to about 0.03 electron. A positive imbalance makes Vzz more positive, but uneven p orbitals, which aren't counted, often outweigh it.", "At La and Ga, a coarser mesh of k-points may change the gradient by up to a quarter, or by 0.04 × 10²¹ V/m² where it is small.", "The gradients are those of the magnetic state, whose order, uneven filling of the orbitals or slight distortion can give a site a gradient or an asymmetry that the structure's symmetry forbids. Where it makes a site's atoms differ, the largest is given. Vzz runs from −3.17 to −2.12 at Co and from −7.11 to +6.81 at La. An NQR line leaves out the hyperfine field of that order, which would split it.", "Where the asymmetry is near 1, Vzz's sign and axis say little.", "The remaining notes are on the crystal's structure and ground state.", "The magnetic order is undecided, since the lowest states are too close to rank with confidence.", "A non-collinear magnetic order, of which none was calculated, is likely to be lower."]}, "run_times": {"this_property": ["r²SCAN single point with electric field gradients, 2 runs (19 atoms, spin-polarised): 1.7 min (6×6×6 k-mesh) and 3.9 min (8×8×8 k-mesh) on 16 vCPUs (AMD EPYC).", "r²SCAN single point (19 atoms, 6×6×6 k-mesh, spin-polarised): 3.0 min on 16 vCPUs (AMD EPYC).", "Together these used 2.3 vCPU-hours."]}}